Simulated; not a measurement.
{"formula": "CaInSn4", "space_group": "Cmmm", "property": "relaxed structure and formation energy", "method": {"name": "r²SCAN", "program": "dft", "known_error": "On alloys and other crystals with few anions or none in our tests, it missed measured formation enthalpies by 0.05 eV per atom and volumes by 1.5% on average. Its competing phases and elements may have used any of our builds. Put on one zero, their energies agreed within 0.13 meV per atom in nine of ten, but about one magnetic run in fifty ended in another state."}, "notes": ["The values with spin–orbit coupling rest on a further run, with no atom moved. All the others leave it out.", "The hull is built from a list of measured and predicted phases of these elements, in the same method. Most of those were relaxed by a learned potential and then loosely by DFT, which in a few left the potential's cell as it was.", "The states at the Fermi level are averaged over about 0.1 eV.", "A label such as Sn1 counts that element's sites, in the structure's order.", "The formation energy is relative to fcc Ca, tetragonal In and grey Sn.", "Our list of phases has no other structure of this formula, so none was compared.", "r²SCAN puts grey tin, the reference for Sn, about 0.1 eV per atom too far below white tin, the metal (against the real difference in Mehl et al., arXiv:2010.07168). So a metal's formation energy can be about 0.1 eV too high for each Sn atom, as our fit to measured intermetallics also finds, with a wide scatter. That changes its energy above the hull only where elemental Sn is a competing phase."], "values": {"formation_energy_eV_per_atom": -0.113, "energy_above_hull_meV_per_atom": 172, "cohesive_energy_eV_per_atom": 3.03, "band_gap_eV": 0.0, "states_at_fermi_level_per_eV_per_atom": 0.49, "unenhanced_sommerfeld_coefficient_mJ_per_K2_per_mol_of_atoms": 1.14, "density_g_per_cm3": 6.38, "volume_Å3_per_atom": 27.34, "magnetic_order": "none", "formation_energy_with_spin_orbit_eV_per_atom": -0.112, "band_gap_with_spin_orbit_eV": 0.0, "states_at_fermi_level_with_spin_orbit_per_eV_per_atom": 0.49, "dimensions_of_bonding": 3, "is_polar": false, "nearest_neighbours_Å": {"Sn–Sn": 3.01, "In–Sn": 3.29, "Ca–Sn": 3.37}, "neighbours": {"Ca": "8 Sn (4 at 3.37 and 4 at 3.41 Å) and 4 In at 3.66 Å [2 more Sn at 3.89 Å]", "In": "8 Sn (4 at 3.29 and 4 at 3.48 Å) and 4 Ca at 3.66 Å", "Sn1": "8 Sn (2 at 3.01, 2 at 3.19 and 4 at 3.67 Å), 2 Ca at 3.37 Å and 2 In at 3.48 Å [1 more Ca at 3.89 Å]", "Sn2": "8 Sn (2 at 3.14, 2 at 3.19 and 4 at 3.67 Å), 2 In at 3.29 Å and 2 Ca at 3.41 Å"}, "lowest_mixture_of_other_formulas": [{"formula": "Sn", "share_of_atoms": 0.5}, {"formula": "CaIn2", "space_group": "P6_3/mmc", "share_of_atoms": 0.25, "formation_energy_eV_per_atom": -0.594, "structure_is_from": "the Materials Project"}, {"formula": "CaSn2", "space_group": "R-3m", "share_of_atoms": 0.25, "formation_energy_eV_per_atom": -0.548, "structure_is_by_analogy": true}], "energy_above_that_mixture_meV_per_atom": 172}, "structure": {"cell": {"a": 5.033, "b": 12.241, "c": 5.325}, "sites": [["Ca", "2a", 0, 0, 0], ["In", "2c", 0.5, 0, 0.5], ["Sn", "4i", 0, 0.3175, 0], ["Sn", "4j", 0, 0.1735, 0.5]], "relaxed_in": "r²SCAN", "before_relaxation": {"source": "a calculated one from the Alexandria database", "space_group": "Cmmm", "cell": {"a": 5.047, "b": 12.545, "c": 5.245}, "sites": [["Ca", "2a", 0, 0, 0], ["In", "2c", 0.5, 0, 0.5], ["Sn", "4i", 0, 0.3212, 0], ["Sn", "4j", 0, 0.1702, 0.5]]}}, "notes_on_the_results": {"notes": ["DFT reaches this structure both by itself and after a learned potential has taken the relaxation's first steps. No distortion of lower symmetry was looked for, except any that an order of spins or orbitals brings, so the crystal may be unstable against one.", "No lower state came from starting with parallel or opposed spins."]}, "run_times": {"relaxation_and_ground_state": ["The learned potential PET-MAD, first guess at the structure, which DFT may not use (6 atoms): 13 s on 4 vCPUs (AMD EPYC).", "r²SCAN single point, 11 runs: from 7 s (6 atoms, 200 k-points, light settings) to 22 s (12 atoms, 108 k-points, spin-polarised, light settings) on 4 vCPUs (Intel Xeon), summing to 2.4 min.", "r²SCAN single point (12 atoms, 135 k-points, spin-polarised, light settings): 10 s on 16 vCPUs (Intel Xeon).", "r²SCAN relaxation, 2 runs (6 atoms): 15 s (560 k-points, 6 steps) and 17 s (300 k-points, 10 steps) on 16 vCPUs (Intel Xeon).", "r²SCAN relaxation, 2 runs (6 atoms): 12 s (96 k-points, 4 steps) and 15 s (120 k-points, 5 steps) on 4 vCPUs (Intel Xeon).", "r²SCAN single point with band energies (6 atoms, 288 k-points, bands at 220 k-points): 8 s on 16 vCPUs (Intel Xeon).", "r²SCAN single point with density of states (6 atoms, 162 k-points, 1,296-point k-mesh for the density of states): 13 s on 4 vCPUs (Intel Xeon).", "r²SCAN+SOC single point with density of states (6 atoms, 162 k-points, 1,296-point k-mesh for the density of states): 22 s on 16 vCPUs (Intel Xeon).", "Together these used 32 vCPU-minutes."]}}